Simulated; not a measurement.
{"formula": "La4Cu4O4Se3S", "space_group": "P4mm", "property": "Pockels effect", "method": {"name": "r²SCAN perturbation theory for χ⁽²⁾, the Raman tensors, the Born charges and the vibrations at Γ, in a clamped cell at 0 K and at low optical frequency", "program": "The DFT code, with our own scripts for combining those by Veithen, Gonze and Ghosez's formula", "known_error": "In our tests on ten bulk crystals with gaps over 1.5 eV in r²SCAN, a main entry was typically 16% from the measured one and 0.6 to 1.3 times it, but three or four times off against films of AlN and GaN, and other entries were rougher."}, "notes": ["r is in Voigt's notation, with x, y and z along a, b and c. Symmetry gives the entries that aren't listed, and all change sign in the inverted crystal.", "Each largest value is over all polarisations of the light and directions of the field. The field's sense, which isn't given, is the one that makes r positive, and its parts' signs follow that.", "A field E changes the refractive index n by −n³rE/2.", "Copper's filled 3d levels lie too high in r²SCAN, which often makes the gap far too narrow, so the electrons' response may be several times too large.", "The remaining notes are on the crystal's structure and ground state.", "r²SCAN puts Cu's and Ag's filled d levels too high, so such a compound's gap is typically 0.6 to 1.1 eV too narrow, and can close."], "structure": {"cell": {"a": 5.717, "c": 8.737}, "sites": [["La", "1a", 0, 0, 0.0003], ["La", "1b", 0.5, 0.5, 0.0017], ["La", "2c", 0.5, 0, 0.2855], ["Cu", "4d", 0.2642, 0.2642, 0.634], ["O", "4d", 0.2501, 0.2501, 0.1433], ["Se", "1a", 0, 0, 0.4802], ["Se", "2c", 0.5, 0, 0.806], ["S", "1b", 0.5, 0.5, 0.4736]], "relaxed_in": "r²SCAN", "starting_structure": "a calculated one from the Materials Project"}, "values": {"largest_r_pm_per_V": 0.61, "largest_n3r_pm_per_V": 10.8, "largest_n3r_over_the_permittivity_along_the_field_pm_per_V": 0.51, "of_the_largest_r": {"light_polarised": "at θ = 43° from z, at any φ", "field": "at θ = 73° from z and at the light's φ", "electrons_part_pm_per_V": 0.06, "ions_part_pm_per_V": 0.55, "clamped_permittivity_along_the_field": 21.4, "vibrations_that_give_most": [{"frequency_cm-1": 63, "part_pm_per_V": 0.3, "kinetic_energy": "53% on Cu and 36% on La"}, {"frequency_cm-1": 72, "part_pm_per_V": 0.19, "kinetic_energy": "85% on Cu"}, {"frequency_cm-1": 230, "part_pm_per_V": 0.16, "kinetic_energy": "82% on S"}]}, "of_the_largest_n3r_over_the_permittivity": {"light_polarised": "at θ = 45° from z, at any φ", "field": "at θ = 63° from z and at the light's φ", "refractive_index": 2.605, "r_pm_per_V": 0.6, "electrons_part_pm_per_V": 0.07, "ions_part_pm_per_V": 0.53, "clamped_permittivity_along_the_field": 20.8, "vibrations_that_give_most": [{"frequency_cm-1": 63, "part_pm_per_V": 0.28, "kinetic_energy": "53% on Cu and 36% on La"}, {"frequency_cm-1": 72, "part_pm_per_V": 0.18, "kinetic_energy": "85% on Cu"}]}, "r_pm_per_V": {"r51": -0.59, "r33": -0.32, "r13": -0.01}, "electrons_parts_pm_per_V": {"r51": -0.05, "r33": -0.05, "r13": -0.04}, "ions_parts_pm_per_V": {"r51": -0.54, "r33": -0.26, "r13": 0.03}, "refractive_indices_for_light_polarised": {"across c": 2.715, "along c": 2.508}}, "ground_state": {"method": "r²SCAN", "program": "dft", "energy_above_hull_meV_per_atom": 0, "magnetic_order": "none"}, "notes_on_the_results": {"notes": ["The electrons' response keeps r²SCAN's own gap, which is about 1.9 eV on its k-mesh, though a mesh can miss the band edges. The cell is clamped, as above its acoustic resonances, so the part that a piezoelectric strain adds is left out.", "The product n³r is largest for about the same light and field as r."]}, "run_times": {"this_property": ["r²SCAN DFPT Raman tensors and χ⁽²⁾ with their ground state (16 atoms, 48 k-points, 144-point k-mesh for the density and further k-points of its own for the field's response): 2.4 min on 16 vCPUs (Intel Xeon).", "r²SCAN DFPT Γ-point phonons, permittivity and Born charges with their ground state (16 atoms, 75 k-points, further k-points of its own for the field's response): 89 s on 16 vCPUs (Intel Xeon).", "Together these used 62 vCPU-minutes."]}}